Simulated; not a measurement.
{"formula": "Ca2Bi2O2S3", "space_group": "C2/m", "property": "spin–orbit splittings at the band edges", "method": {"name": "r²SCAN with spin–orbit coupling", "program": "dft", "known_error": "In our tests on 11 semiconductors with no atom heavier than tellurium, r²SCAN's split-off energies were typically 5% under the measured ones (in Carrier and Wei, arXiv:cond-mat/0403409), while its gaps are usually too narrow, and its spin splittings have had only one test against measurement (Sakano et al., arXiv:1205.3005)."}, "notes": ["The bands, and so the gap, were made self-consistent with spin–orbit coupling, with no atom moved.", "The crystal has an inversion, which with time reversal keeps every level twofold, so no band's spins are split.", "Coordinates of k are in the reciprocal axes of the conventional cell.", "The remaining notes are on the crystal's structure and ground state.", "Without spin–orbit coupling, the gap in r²SCAN of a compound of Pb, Bi or Po can be far wider than the real one, as it is in PbTe and Bi₂Te₃.", "With spin–orbit coupling a gap in r²SCAN is usually too narrow, so it needn't be nearer the real one than the gap without."], "values": {"r²SCAN_gap_without_the_coupling_eV": 2.02, "r²SCAN_gap_with_the_coupling_eV": 1.52, "valence_top_at": "zone-boundary point k = (1, 0, 0)", "conduction_bottom_at": "zone-boundary point k = (1, 0, 0)", "valence_spin_splitting_meV": 0, "valence_spin_splitting_coefficient_α_eV_Å": 0, "conduction_spin_splitting_meV": 0, "conduction_spin_splitting_coefficient_α_eV_Å": 0}, "structure": {"cell": {"a": 12.805, "b": 3.916, "c": 9.927, "beta": 127.9}, "sites": [["Ca", "4i", 0.1068, 0, 0.361], ["Bi", "4i", 0.292, 0, 0.8559], ["O", "4i", 0.2901, 0, 0.6406], ["S", "2a", 0, 0, 0], ["S", "4i", 0.3955, 0, 0.2637]], "relaxed_in": "r²SCAN", "starting_structure": "a calculated one, made by putting other elements into a structure from the Materials Project or the Crystallography Open Database and relaxing it with the learned potential PET-OMat"}, "ground_state": {"method": "r²SCAN", "program": "dft", "energy_above_hull_meV_per_atom": 13, "magnetic_order": "none"}, "notes_on_the_results": {"notes": ["Without the coupling, neither edge is a threefold level that lies clear of the other bands, so no split-off energy is given."]}, "run_times": {"this_property": ["r²SCAN+SOC single point with band energies (9 atoms, 48 k-points, with a search for the band edges over many further k-points): 10 s on 16 vCPUs (AMD EPYC)."]}}